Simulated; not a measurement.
{"formula": "K3Mo10O30", "space_group": "C2/m", "property": "formation and cohesive energy", "units": {"formation energy": "eV per atom", "cohesive energy": "eV per atom"}, "notes": ["The measured volume is a single paper's, mostly at room temperature, and other papers' can differ from it by 1 or 2%.", "These energies are for 0 K, without zero-point motion, and without spin–orbit coupling unless their method names it.", "The starting structure is a measured one from the Crystallography Open Database, with 43 atoms in the primitive cell.", "The ground states with a U are in r²SCAN+U (U = 2.7 eV on Mo) and PBE+U (U = 4.38 eV on Mo).", "Each ground state has the lowest of a few collinear magnetic orders, which needn't be the real crystal's.", "A method without structure_from relaxed the crystal itself. Its time sums all of its runs on this crystal, with any search of magnetic orders. A method with structure_from starts from that ground state, whose runs its time leaves out, and so does one with relaxed_again_from, which then relaxes the crystal by its own method. Runs on elements and free atoms, which many crystals share, are mostly left out too. Machines differ, so like runs' times can differ severalfold. K-points are counted before symmetry."], "calculated": {"the local density approximation": [{"method": "LDA", "program": "our DFT code", "notes": ["Its PAW files were made for PBE, and in tests two programs' LDA formation energies typically differed by 0.01 eV per atom, and by 0.02 in oxides."], "values": {"formation energy": -2.292}, "volume_above_measured_percent": -5.3, "magnetic_order": "none", "vCPU_hours": 2.8, "longest_run": "Our DFT code, LDA single point (43 atoms, 36 k-points, spin-polarised, light settings): 83 s on 16 vCPUs (Intel Xeon)"}], "GGAs": [{"method": "BLYP", "program": "our DFT code", "values": {"formation energy": -2.164}, "volume_above_measured_percent": 11.4, "magnetic_order": "none", "vCPU_hours": 3.0, "longest_run": "Our DFT code, BLYP single point with band energies (43 atoms, 72 k-points, bands at 110 k-points): 95 s on 16 vCPUs (Intel Xeon)"}, {"method": "PBE", "program": "our DFT code", "values": {"formation energy": -2.017}, "volume_above_measured_percent": 7.0, "magnetic_order": "none", "vCPU_hours": 2.8, "longest_run": "Our DFT code, PBE single point with band energies (43 atoms, 72 k-points, bands at 110 k-points): 68 s on 16 vCPUs (AMD EPYC)"}, {"method": "PBEsol", "program": "our DFT code", "values": {"formation energy": -2.053}, "volume_above_measured_percent": 1.2, "magnetic_order": "none", "vCPU_hours": 2.6, "longest_run": "Our DFT code, PBEsol single point (43 atoms, 36 k-points, spin-polarised, light settings): 79 s on 16 vCPUs (Intel Xeon)"}, {"method": "revPBE", "program": "our DFT code", "values": {"formation energy": -1.898}, "volume_above_measured_percent": 13.8, "magnetic_order": "none", "vCPU_hours": 3.1, "longest_run": "Our DFT code, revPBE single point with band energies (43 atoms, 72 k-points, bands at 110 k-points): 1.8 min on 16 vCPUs (Intel Xeon)"}, {"method": "RPBE", "program": "our DFT code", "values": {"formation energy": -1.9}, "volume_above_measured_percent": 14.8, "magnetic_order": "none", "vCPU_hours": 3.9, "longest_run": "Our DFT code, RPBE single point (43 atoms, 36 k-points, spin-polarised, light settings): 1.9 min on 16 vCPUs (Intel Xeon)"}], "GGAs with dispersion forces": [{"method": "BEEF-vdW", "program": "VASP 6.6.1", "values": {"formation energy": -2.019}, "volume_above_measured_percent": 7.4, "magnetic_order": "none"}, {"method": "optB86b-vdW", "program": "VASP 6.6.1", "values": {"formation energy": -2.149}, "volume_above_measured_percent": 0.2, "magnetic_order": "none"}, {"method": "optB88-vdW", "program": "VASP 6.6.1", "values": {"formation energy": -2.236}, "volume_above_measured_percent": 0.8, "magnetic_order": "none"}, {"method": "PBE+D3", "program": "our DFT code", "values": {"formation energy": -2.003}, "volume_above_measured_percent": 1.8, "magnetic_order": "none", "vCPU_hours": 2.8, "longest_run": "Our DFT code, PBE+D3 single point (43 atoms, 36 k-points, spin-polarised, light settings): 2.2 min on 16 vCPUs (Intel Xeon)"}, {"method": "rev-vdW-DF2", "program": "VASP 6.6.1", "values": {"formation energy": -2.136}, "volume_above_measured_percent": 0.8, "magnetic_order": "none"}, {"method": "revPBE+D3", "program": "our DFT code", "values": {"formation energy": -1.877}, "volume_above_measured_percent": 2.5, "magnetic_order": "none", "vCPU_hours": 3.9, "longest_run": "Our DFT code, revPBE+D3 single point (43 atoms, 36 k-points, spin-polarised, light settings): 2.4 min on 16 vCPUs (Intel Xeon)"}, {"method": "rVV10", "program": "VASP 6.6.1", "values": {"formation energy": -2.181}, "volume_above_measured_percent": 1.7, "magnetic_order": "none"}, {"method": "vdW-DF-cx", "program": "VASP 6.6.1", "values": {"formation energy": -2.084}, "volume_above_measured_percent": 1.0, "magnetic_order": "none"}, {"method": "vdW-DF2", "program": "VASP 6.6.1", "values": {"formation energy": -2.331}, "volume_above_measured_percent": 7.1, "magnetic_order": "none"}, {"method": "vdW-DF3-opt2", "program": "VASP 6.6.1", "values": {"formation energy": -2.168}, "volume_above_measured_percent": -0.3, "magnetic_order": "none"}], "meta-GGAs": [{"method": "LAK", "program": "VASP 6.6.1", "notes": ["The ground state's runs didn't search the filling of the open d or f shell, so a state of lower energy, perhaps with a gap, may have been missed."], "values": {"formation energy": -2.231}, "volume_above_measured_percent": 0.9, "magnetic_order": "ferromagnetic, undecided"}, {"method": "MS2", "program": "VASP 6.6.1", "values": {"formation energy": -2.018}, "volume_above_measured_percent": 1.8, "magnetic_order": "none"}, {"method": "revTPSS", "program": "VASP 6.6.1", "notes": ["In our tests this functional took one or more elements, which it isn't run on, to energies that seem too low by over 0.1 eV per atom. A compound could do the same."], "values": {"formation energy": -1.947}, "volume_above_measured_percent": 5.2, "magnetic_order": "none"}, {"method": "r²SCAN", "program": "our DFT code", "values": {"formation energy": -2.16, "cohesive energy": 5.51}, "volume_above_measured_percent": 0.9, "magnetic_order": "none", "vCPU_hours": 4.3, "longest_run": "Our DFT code, r²SCAN single point (43 atoms, 36 k-points, spin-polarised, light settings): 1.8 min on 16 vCPUs (Intel Xeon)"}, {"method": "r²SCAN", "program": "VASP 6.6.1", "values": {"formation energy": -2.172, "cohesive energy": 5.49}, "volume_above_measured_percent": 0.9, "magnetic_order": "none"}, {"method": "r²SCAN+D3", "program": "our DFT code", "values": {"formation energy": -2.157}, "volume_above_measured_percent": -1.3, "magnetic_order": "none", "vCPU_hours": 4.5, "longest_run": "Our DFT code, r²SCAN+D3 single point with band energies (43 atoms, 100 k-points, bands at 112 k-points): 81 s on 16 vCPUs (Intel Xeon)"}, {"method": "r²SCAN+D4", "program": "our DFT code", "values": {"formation energy": -2.183}, "volume_above_measured_percent": -0.8, "magnetic_order": "none", "vCPU_hours": 4.8, "longest_run": "Our DFT code, r²SCAN+D4 single point with band energies (43 atoms, 100 k-points, bands at 112 k-points): 2.3 min on 16 vCPUs (Intel Xeon)"}, {"method": "r²SCAN+rVV10", "program": "our DFT code", "values": {"formation energy": -2.185, "cohesive energy": 5.63}, "volume_above_measured_percent": -2.1, "magnetic_order": "none", "vCPU_hours": 4.9, "longest_run": "Our DFT code, r²SCAN+rVV10 single point (43 atoms, 36 k-points, spin-polarised, light settings): 98 s on 16 vCPUs (Intel Xeon)"}, {"method": "SCAN", "program": "VASP 6.6.1", "values": {"formation energy": -2.173}, "volume_above_measured_percent": -0.1, "magnetic_order": "none"}], "functionals with a Hubbard U": [{"method": "PBE+U", "program": "our DFT code", "is_fitted_to_such_measurements": true, "notes": ["The reference energies of O₂, F₂, Cl₂ and each metal with a U, and most values of U, were fitted to measured formation enthalpies, which may have included this crystal's."], "values": {"formation energy": -2.013}, "volume_above_measured_percent": 7.4, "magnetic_order": "ferromagnetic", "vCPU_hours": 11, "longest_run": "Our DFT code, PBE+U search for the lowest filling of the orbitals (43 atoms, 6 k-points, spin-polarised, light settings): 8.7 min on 4 vCPUs (AMD EPYC)"}, {"method": "r²SCAN+U", "program": "our DFT code", "is_fitted_to_such_measurements": true, "notes": ["The reference energies of O₂, F₂, Cl₂ and each metal with a U, and most values of U, were fitted to measured formation enthalpies, which may have included this crystal's."], "values": {"formation energy": -2.006}, "volume_above_measured_percent": 1.2, "magnetic_order": "ferromagnetic, undecided", "vCPU_hours": 15, "longest_run": "Our DFT code, r²SCAN+U search for the lowest filling of the orbitals (43 atoms, 6 k-points, spin-polarised, light settings): 10 min on 4 vCPUs (AMD EPYC)"}], "hybrid functionals": [{"method": "B3LYP", "program": "our DFT code", "values": {"formation energy": -2.154}, "volume_above_measured_percent": 6.5, "magnetic_order": "none", "vCPU_hours": 54, "longest_run": "Our DFT code, B3LYP relaxation (43 atoms, 12 k-points, 9 steps): 49 min on 16 vCPUs (Intel Xeon)"}, {"method": "HSE06", "program": "our DFT code", "values": {"formation energy": -1.963}, "volume_above_measured_percent": 3.3, "magnetic_order": "ferromagnetic, too faint to trust", "vCPU_hours": 65, "longest_run": "Our DFT code, HSE06 relaxation (43 atoms, 12 k-points, 9 steps): 42 min on 16 vCPUs (AMD EPYC)"}, {"method": "HSE06+D3", "program": "our DFT code", "values": {"formation energy": -1.911}, "volume_above_measured_percent": -2.4, "magnetic_order": "ferromagnetic, too faint to trust", "vCPU_hours": 46, "longest_run": "Our DFT code, HSE06+D3 relaxation (43 atoms, 16 k-points, spin-polarised, 7 steps): 36 min on 32 vCPUs (Intel Xeon)"}, {"method": "HSEsol", "program": "our DFT code", "values": {"formation energy": -2.011}, "volume_above_measured_percent": -0.6, "magnetic_order": "ferromagnetic, too faint to trust", "vCPU_hours": 101, "longest_run": "Our DFT code, HSEsol relaxation (43 atoms, 12 k-points, spin-polarised, 7 steps): 47 min on 32 vCPUs (Intel Xeon)"}, {"method": "PBE0", "program": "our DFT code", "values": {"formation energy": -1.968}, "volume_above_measured_percent": 3.2, "magnetic_order": "ferromagnetic, too faint to trust", "vCPU_hours": 49, "longest_run": "Our DFT code, PBE0 relaxation (43 atoms, 12 k-points, 9 steps): 47 min on 16 vCPUs (Intel Xeon)"}, {"method": "r²SCAN0", "program": "our DFT code", "values": {"formation energy": -2.068}, "volume_above_measured_percent": -0.6, "magnetic_order": "ferromagnetic", "vCPU_hours": 74, "longest_run": "Our DFT code, r²SCAN0 relaxation (43 atoms, 12 k-points, 9 steps): 46 min on 16 vCPUs (Intel Xeon)"}, {"method": "r²SCANh", "program": "our DFT code", "values": {"formation energy": -2.121}, "volume_above_measured_percent": 0.3, "magnetic_order": "ferromagnetic, too faint to trust", "vCPU_hours": 109, "longest_run": "Our DFT code, r²SCANh relaxation (43 atoms, 12 k-points, 7 steps): 43 min on 16 vCPUs (Intel Xeon)"}]}, "without_a_value": [{"methods": ["AM05 in VASP"], "why": "It ran, and gave no value of this that we count. Its report says: Elemental O couldn't be calculated in AM05, so there is no formation energy."}, {"methods": ["OFR2 in VASP"], "why": "Our set-up doesn't run it."}]}